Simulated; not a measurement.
{"step": "SiF2(CH3)2* → SiF2CH3* + CH3*", "face": "Ru(0001)", "about": "Part of a network of reactions for the thermal atomic layer deposition of Ru on itself. The slab was cut from the crystal at rev-vdW-DF2's lattice (a = 2.711, c = 4.276 Å), and is 6.4 Å thick, with its lowest 50% of atoms held. In rev-vdW-DF2's tests of this slab with Cl, CO and an adatom, a finer k-mesh than the energies' moved an energy of adsorption by up to 0.01 eV (0.5%), a wider cell (where the site was the same) by 0.01 eV (0.6%), and more held layers by 0.07 eV (3.3%), where the percentages are of those energies' mean size.", "method": "Plane-wave PAW DFT in our DFT code. rev-vdW-DF2 made the structures and vibrations, from starts that learned potentials proposed, and r²SCAN+rVV10, optB88-vdW and RPBE are single points on those structures. optB88-vdW is close kin to rev-vdW-DF2, so their agreement shows little, and RPBE has no dispersion, so it binds large fragments too weakly. A star marks what is adsorbed. Each fragment is alone in its cell on a clean face, where a film that grows is crowded and rough. Energies are electronic, with no zero-point energy unless they say so. The slab is Ru64, with its lowest 32 atoms held, in a cell of 1.02 nm² by 25 Å, with a dipole correction. Its k-mesh is 2×2 shifted for structures and 3×3 shifted for energies, which are extrapolated from a Gaussian smearing of 0.2 eV. Each energy had a search for lower electronic states. rev-vdW-DF2's also tested for a magnet, and the other methods have spin only where it found one. Wavenumbers are with the slab held still, so by the reduced mass the stretch of a bond to one of its atoms is too low, by up to about half where that atom is much the lighter. Reactants and products are each at their lowest found, and apart, from runs that aren't among those timed here. For a metal complex that any cycle doses, a whole silane, H2, O2, O3 and N2O, that is only among the forms in which it lands from the gas. Free molecules and solids were relaxed in rev-vdW-DF2 too, in cells and meshes of their own, and each method has one cutoff for them and the slab. Atoms count as bonded within 1.22 times the sum of their covalent radii plus 0.1 Å, and hollows of different stacking aren't told apart.", "search": "The learned potential PET-MAD began 18 scans and 40 guesses with the bonds half made, and refined the lowest, which it also tried at 24 other places. Another learned potential climbed from 32 copies of the lowest tops. DFT tried 1 of the lowest paths, and a lower one may exist. Moves between sites and conformers are taken to be faster than the step. One calculator jumped between all these structures, which is the likely cause of any warning on its trajectory's energy.", "known_errors": ["Against 15 barriers of small molecules on Ru, Rh, Ir and NiAl, derived from measurements (three are those of functionals that match molecular beams, one of them RPBE), the mean absolute error was 0.41 eV (46% of the mean size) in rev-vdW-DF2, 0.50 (55%) in r²SCAN+rVV10, 0.35 (39%) in optB88-vdW and 0.16 (18%) in RPBE. On average rev-vdW-DF2 put the 7 from the gas 0.56 eV (77%) too low, the 5 splittings on the surface 0.29 eV (31%) too low and the 3 recombinations 0.28 eV (22%) too high. In rev-vdW-DF2, 29 differences between them of over 0.2 eV (0.87 on average) were 58% off, and 86% had the right sign. So rev-vdW-DF2 missed our pass mark (0.2 eV and 25%, with differences under 50% off and 85% right in sign). RPBE met it. Trends between faces are barely tested. No measured case had a halogen, a precursor or a large ligand, or was on Mo or a silicide.", "A random 162 steps were searched again on PET-MAD alone, about three times as hard and from another seed. In rev-vdW-DF2 its top was over 0.1 eV lower (about 14% of a typical barrier) in 24, and that much higher in 11. Only 10 of the lower ones were converged saddles that lead to the products, and those were at most 0.5 eV lower.", "As a test of the program alone, VASP made r²SCAN+rVV10 single points on the same structures for 1099 steps of smaller fragments without spin. Its barriers differed from our DFT code's by a mean 0.004 eV (0.6% of their mean size), and by at most 0.03."], "outcome": "The top is a saddle that was converged on DFT's forces, with a negative curvature along its mode. DFT relaxations from its two sides gave the structures before and after it. Those could stop at 0.05 eV/Å, so either may be a shelf and no true minimum.", "top_above_the_reactants_eV": {"rev-vdW-DF2": 0.79, "r²SCAN+rVV10": 0.61, "optB88-vdW": 0.97, "RPBE": 1.46, "range": "0.85 eV, 89% of their mean size (0.36 eV without RPBE)"}, "top_above_the_free_molecule_eV": {"rev-vdW-DF2": 0.39, "r²SCAN+rVV10": 0.04, "optB88-vdW": 0.47, "RPBE": 1.73, "range": "1.69 eV, 257% of their mean size (0.43 eV without RPBE)", "signs": "agree"}, "reaction_energy_eV": {"rev-vdW-DF2": -0.82, "r²SCAN+rVV10": -1.01, "optB88-vdW": -0.6, "RPBE": -0.23, "range": "0.78 eV, 117% of their mean size (0.41 eV without RPBE)", "signs": "agree"}, "rates": {"about": "By transition-state theory, at kT/h over the highest in free energy of the top and the two sides, with no tunnelling, diffusion or count of equivalent paths. Where two fragments meet, a constant is per site, and is to be multiplied by both coverages. The adsorbate's atoms vibrate harmonically on a rigid slab, with imaginary modes and those under 50 cm⁻¹ raised to that, which understates the entropy of what is loosely bound.", "°C": [200, 300, 400], "forward": {"rev-vdW-DF2_zero_point_change_to_the_top_eV": -0.08, "rev-vdW-DF2_prefactor_over_the_top_at_300_°C_per_s": "4.9e+10", "log10_rate_constant_per_s": {"rev-vdW-DF2": [3.1, 4.4, 5.3], "r²SCAN+rVV10": [5.0, 6.0, 6.7], "optB88-vdW": [1.1, 2.8, 3.9], "RPBE": [-4.0, -1.5, 0.3], "range": [9.0, 7.5, 6.4], "range_without_RPBE": [3.9, 3.2, 2.8]}}, "backward": {"rev-vdW-DF2_zero_point_change_to_the_top_eV": 0.02, "rev-vdW-DF2_prefactor_over_the_top_at_300_°C_per_s": "1.1e+12", "log10_rate_constant_per_s": {"rev-vdW-DF2": [-5.2, -2.3, -0.1], "r²SCAN+rVV10": [-5.3, -2.3, -0.2], "optB88-vdW": [-4.9, -2.0, 0.1], "RPBE": [-6.1, -2.9, -0.7], "range": [1.2, 0.9, 0.8], "range_without_RPBE": [0.4, 0.3, 0.3]}}, "from_the_gas": {"about": "Of an ideal gas that is trapped at every collision, and then either leaves or takes this step, on 15 sites a nm².", "collisions_per_site_and_s_at_10_Pa": [8200.0, 7500.0, 6900.0], "log10_chance_per_collision": {"rev-vdW-DF2": [-8.9, -8.2, -7.6], "r²SCAN+rVV10": [-5.2, -5.1, -5.0], "optB88-vdW": [-9.8, -8.9, -8.2], "RPBE": [-23.2, -20.0, -17.7], "range": [18.0, 14.9, 12.7], "range_without_RPBE": [4.6, 3.8, 3.2]}}}, "in_rev-vdW-DF2": {"apart": {"SiF2(CH3)2*": "no bond to the slab", "CH3*": "C to 3 Ru", "SiF2CH3*": "Si to 3 Ru"}, "along_the_path": {"before": {"eV_against_the_top_on_the_structures_mesh": -0.8, "parting_C1–Si5_Å": 1.85, "bonded": "no bond to the slab"}, "top": {"eV_against_the_top_on_the_structures_mesh": 0.0, "parting_C1–Si5_Å": 2.02, "bonded": "C to 1 Ru; Si to 3 Ru; H to 1 Ru; F to 1 Ru"}, "after": {"eV_against_the_top_on_the_structures_mesh": -0.96, "parting_C1–Si5_Å": 2.81, "bonded": "C to 2 Ru; H to 1 Ru; Si to 3 Ru; F to 1 Ru"}}, "at_the_top": {"bonds_to_the_slab_Å": {"C1–Ru(s)": [2.37], "Si5–Ru(s)": [2.54, 2.98, 3.03], "H9–Ru(s)": [1.98], "F10–Ru(s)": [2.23]}, "own_bonds_Å": {"C1–Si5": 2.02, "Si5–C6": 1.88, "Si5–F10": 1.69, "Si5–F11": 1.64}, "bader_charge_e": -0.17, "bader_charges_e": {"C1": -0.63, "Si5": 2.65, "C6": -0.76, "F10": -0.84, "F11": -0.84}, "work_function_eV": {"clean": 5.3, "with_it": 5.04}, "d_band_centre_of_the_bonded_atoms_when_clean_eV": -1.46, "largest_move_of_a_slab_atom_Å": 0.19, "wavenumbers_cm-1": "182i 59 82 86 101 181 207 234 242 265 316 377 407 432 539 635 677 716 739 755 811 1163 1265 1301 1305 1363 1422 2481 2546 2946 2955 3019 3035", "structure_Å": "C1 0.00 0.00 2.41; H2 0.46 -0.82 2.98; H3 -0.72 -0.50 1.70; H4 -0.65 0.60 3.05; Si5 1.63 1.20 2.42; C6 3.31 0.40 2.66; H7 3.17 -0.58 3.14; H8 3.86 1.07 3.33; H9 4.08 0.18 1.85; F10 1.90 2.85 2.22; F11 1.30 1.43 4.01; Ru(s) 0.59 0.59 0.19; Ru(s) 3.33 0.56 0.06; Ru(s) 1.96 2.97 -0.01"}}, "notes": ["SiF2(CH3)2* is taken as it lands from the gas, with no full bond from its Si to the slab. A form with one may be much lower, and may be the one in which it lands on another face.", "In RPBE the reactant lies above the free molecule at this structure, so that method's rates here mean little."], "run_times": ["a search for a fragment's poses with the learned potential PET-MAD (75 atoms): 575 s on 16 vCPUs (AMD EPYC).", "a search for a step's saddles with the learned potential PET-MAD (75 atoms): 1,933 s on 16 vCPUs (Intel Xeon).", "rev-vdW-DF2 search for a saddle and its ends in our DFT code, with the learned potential PET-MAD choosing the steps (75 atoms): 961 s on 16 vCPUs (AMD EPYC).", "rev-vdW-DF2 relaxation of a slab in our DFT code (64 atoms): 29 s on 16 vCPUs (AMD EPYC).", "rev-vdW-DF2 single point on a slab in our DFT code, with a search for lower electronic states, 3 runs (64 to 75 atoms): 18 to 319 s each on 16 vCPUs (AMD EPYC).", "r²SCAN+rVV10 single point on a slab in our DFT code, with a search for lower electronic states, 2 runs (64 to 75 atoms): 115 to 581 s each on 16 vCPUs (AMD EPYC, Intel Xeon).", "optB88-vdW single point on a slab in our DFT code, with a search for lower electronic states, 2 runs (64 to 75 atoms): 35 to 73 s each on 16 vCPUs (AMD EPYC).", "RPBE single point on a slab in our DFT code, with a search for lower electronic states, 2 runs (64 to 75 atoms): 31 to 69 s each on 16 vCPUs (AMD EPYC).", "searches for saddles and their ends with a learned potential, and not DFT (75 atoms): 26 s on one shared H100.", "rev-vdW-DF2 force constants of an adsorbate by finite differences in our DFT code, 2 runs (75 atoms): 495 to 1,445 s each on 16 vCPUs (AMD EPYC, Intel Xeon)."]}